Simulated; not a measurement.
{"step": "HI* → H* + I*", "covered_by": "I*, 6 in the cell, or 6.0 a nm²", "face": "Rh(111)", "about": "Part of a network of reactions for the thermal atomic layer deposition of Rh on itself. The slab was cut from the crystal at rev-vdW-DF2's lattice (a = 3.811 Å), and is 6.6 Å thick, with its lowest 50% of atoms held. In rev-vdW-DF2's tests of this slab with Cl, CO and an adatom, a finer k-mesh than the energies' moved an energy of adsorption by up to 0.01 eV (0.6%), a wider cell (where the site was the same) by 0.04 eV (2.1%), and more held layers by 0.06 eV (3.0%), where the percentages are of those energies' mean size. The clean slab has no moment in rev-vdW-DF2, but r²SCAN+rVV10 has a magnetic state that is 3 meV an atom lower, which isn't used.", "method": "Plane-wave PAW DFT in our DFT code. rev-vdW-DF2 made the structures and vibrations, from starts that learned potentials proposed, and r²SCAN+rVV10, optB88-vdW and RPBE are single points on those structures. optB88-vdW is close kin to rev-vdW-DF2, so their agreement shows little. RPBE has no dispersion, so it binds large fragments too weakly, to the slab and to each other. A star marks what is adsorbed. Energies are electronic, with no zero-point energy unless they say so. PET-MAD ran with D3 dispersion. The slab is Rh64, with its lowest 32 atoms held, in a cell of 1.01 nm² by 22.5 Å, with a dipole correction. Its k-mesh is 2×2 shifted for structures and 3×3 shifted for energies, which are extrapolated from a Gaussian smearing of 0.2 eV. Each energy had a search for lower electronic states. rev-vdW-DF2's also tested for a magnet, and the other methods have spin only where it found one. In a bond or a structure the slab's atoms are marked (s) and the layer's (l), and z is from the slab's highest atom under the layer alone. Atoms count as bonded within 1.22 times the sum of their covalent radii plus 0.1 Å, and hollows of different stacking aren't told apart. Wavenumbers are with the slab held still, so by the reduced mass the stretch of a bond to one of its atoms is too low, by up to about half where that atom is much the lighter. The layer is held still too, so the stretch of a heavy atom's bond to one of its light atoms can be several times too low. The layer's copies are spectators, and whatever the equation names is added to them. Every structure has that same count, which stay whole on the slab but are arranged anew, and its energy is taken against the layer alone, as its own search arranged it, which needn't be the lowest way. What is added can squeeze the spectators into the rest of a small cell, which can cost more than on a wide face at this coverage. Only a metal atom that is added, bare or in a complex, may bond to spectators, and not if one of its ligands is their like. Any other bond to one counts as another species, and so as another step. Whether such a layer would form, or last at a process's temperature, isn't tested here. Each reactant and product is at its lowest found, in a cell of its own with the whole layer.", "the_layer_alone_in_rev-vdW-DF2": {"copies_by_their_bonds": {"I to 3 Rh": 4, "I to 1 Rh": 1, "I to 2 Rh": 1}}, "search": "The learned potential PET-MAD began 36 scans and 80 guesses with the bonds half made, tried tops in 80 further arrangements of the spectators, and refined the lowest. DFT tried 2 of its lowest paths, and a lower one may exist. Moves between sites, of the spectators too, are taken to be faster than the step.", "known_errors": ["Against 15 barriers of small molecules on Ru, Rh, Ir and NiAl, derived from measurements (three are those of functionals that match molecular beams, one of them RPBE), the mean absolute error was 0.41 eV (46% of the mean size) in rev-vdW-DF2, 0.50 (55%) in r²SCAN+rVV10, 0.35 (39%) in optB88-vdW and 0.16 (18%) in RPBE. On average rev-vdW-DF2 put the 7 from the gas 0.56 eV (77%) too low, the 5 splittings on the surface 0.29 eV (31%) too low and the 3 recombinations 0.28 eV (22%) too high. In rev-vdW-DF2, 29 differences between them of over 0.2 eV (0.87 on average) were 58% off, and 86% had the right sign. So rev-vdW-DF2 missed our pass mark (0.2 eV and 25%, with differences under 50% off and 85% right in sign). RPBE met it. Trends between faces are barely tested. No measured case had a halogen, a precursor or a large ligand, or was on Mo or a silicide.", "That check is of clean faces. Among spectators only two values were checked, water's binding among O on Ru and CO's barrier to burning among O on Rh (with 0.44 of a layer, against the measured 0.5), and the mean absolute error was 0.18 eV (20% of the mean size) in rev-vdW-DF2, 0.33 (37%) in r²SCAN+rVV10, 0.18 (21%) in optB88-vdW and 0.27 (30%) in RPBE. These are too few for a pass.", "A lower arrangement may exist. A fragment that is no step's reactant has seldom had such a start.", "Of 161 random states and tops on covered faces, a search twice as long from another seed found one lower by over 0.1 eV for 29 (18%), by 1.12 eV at most, and only a higher one for 25. It found one for 1 of the 2 that had none.", "In 14 random cases with no spin in the narrower cells, VASP's r²SCAN+rVV10 gave the saddles' heights over their two ends within 0.008 eV of this program's on average (1.0% of their mean size), and 0.04 eV at worst."], "outcome": "The top is a saddle that was converged on DFT's forces, with a negative curvature along its mode. DFT relaxations from its two sides gave the structures before and after it. Those could stop at 0.05 eV/Å, so either may be a shelf and no true minimum. The saddle's mode hardly changes the reacting I–H distance, so it's mainly another motion, such as a turn, a slide or an approach to the slab.", "top_above_the_reactants_eV": {"covered": {"rev-vdW-DF2": 0.18, "r²SCAN+rVV10": 0.19, "optB88-vdW": 0.21, "RPBE": 0.22, "range": "0.04 eV, 20% of their mean size (0.03 eV without RPBE)"}}, "top_above_the_free_molecule_eV": {"covered": {"rev-vdW-DF2": -0.39, "r²SCAN+rVV10": -0.53, "optB88-vdW": -0.37, "RPBE": 0.59, "range": "1.12 eV, 238% of their mean size (0.16 eV without RPBE)", "signs": "differ, but only by RPBE's"}}, "top_above_the_products_eV": {"covered": {"rev-vdW-DF2": 1.11, "r²SCAN+rVV10": 1.19, "optB88-vdW": 1.1, "RPBE": 1.09, "range": "0.10 eV, 9% of their mean size (0.09 eV without RPBE)"}}, "reaction_energy_eV": {"covered": {"rev-vdW-DF2": -0.92, "r²SCAN+rVV10": -1.0, "optB88-vdW": -0.89, "RPBE": -0.86, "range": "0.14 eV, 15% of their mean size (0.11 eV without RPBE)", "signs": "agree"}, "clean": {"rev-vdW-DF2": -2.03, "r²SCAN+rVV10": -2.27, "optB88-vdW": -1.93, "RPBE": -1.83}}, "rates": {"about": "By transition-state theory, at kT/h over the highest in free energy of the top and the two sides, with no tunnelling, diffusion or count of equivalent paths. Where two fragments meet, a constant is per site, and is to be multiplied by both coverages. The adsorbate's atoms vibrate harmonically on a rigid slab, with imaginary modes and those under 50 cm⁻¹ raised to that, which understates the entropy of what is loosely bound. They leave out the layer's own vibrations and the entropy of its arrangements.", "°C": [200, 300, 400], "forward": {"rev-vdW-DF2_zero_point_change_to_the_top_eV": -0.04, "rev-vdW-DF2_prefactor_over_the_top_at_300_°C_per_s": "1.0e+13", "log10_rate_constant_per_s": {"rev-vdW-DF2": [11.4, 11.8, 12.0], "r²SCAN+rVV10": [11.3, 11.7, 11.9], "optB88-vdW": [11.2, 11.6, 11.8], "RPBE": [11.0, 11.4, 11.7], "range": [0.4, 0.4, 0.3], "range_without_RPBE": [0.2, 0.2, 0.2]}}, "backward": {"rev-vdW-DF2_zero_point_change_to_the_top_eV": -0.06, "rev-vdW-DF2_prefactor_over_the_top_at_300_°C_per_s": "1.7e+13", "log10_rate_constant_per_s": {"rev-vdW-DF2": [2.0, 4.1, 5.5], "r²SCAN+rVV10": [1.1, 3.3, 4.8], "optB88-vdW": [2.1, 4.1, 5.6], "RPBE": [2.3, 4.2, 5.6], "range": [1.2, 0.9, 0.8], "range_without_RPBE": [1.0, 0.8, 0.8]}}, "from_the_gas": {"about": "Of an ideal gas that is trapped at every collision, and then either leaves or takes this step, on 15 sites a nm². It assumes a free way to where the path begins, which may be a ready hole in the layer, so the real chance may be orders of magnitude lower.", "collisions_per_site_and_s_at_10_Pa": [7100.0, 6500.0, 6000.0], "log10_chance_per_collision_if_the_way_in_is_free": {"rev-vdW-DF2": [0.0, 0.0, -0.1], "r²SCAN+rVV10": [0.0, 0.0, 0.0], "optB88-vdW": [0.0, 0.0, -0.1], "RPBE": [-8.6, -7.4, -6.6], "range": [8.6, 7.4, 6.6], "range_without_RPBE": [0.0, 0.0, 0.1]}}}, "in_rev-vdW-DF2": {"apart": {"HI*": "I to 1 Rh", "H*": "H to 3 Rh", "I*": "I to 1 Rh"}, "along_the_path": {"before": {"eV_against_the_top_on_the_structures_mesh": -0.17, "parting_I1–H2_Å": 1.71, "bonded": "I to 1 Rh"}, "top": {"eV_against_the_top_on_the_structures_mesh": 0.0, "parting_I1–H2_Å": 1.73, "bonded": "I to 1 Rh"}, "after": {"eV_against_the_top_on_the_structures_mesh": -0.83, "parting_I1–H2_Å": 2.67, "bonded": "I to 1 Rh; H to 3 Rh"}}, "at_the_top": {"bonds_to_the_slab_Å": {"I1–Rh(s)": [2.73]}, "own_bonds_Å": {"I1–H2": 1.73}, "bader_charge_e": 0.06, "bader_charges_e": {"I1": 0.05, "H2": 0.01}, "work_function_eV": {"the_layer_alone": 4.68, "with_it": 4.52}, "wavenumbers_cm-1": "556i 64 69 77 362 1369", "to_the_nearest_spectators_Å": ["H2–I(l) 2.49", "I1–I(l) 3.88", "I1–I(l) 3.97"], "structure_Å": "I1 0.00 0.00 2.69; H2 0.99 -1.27 2.05; Rh(s) -0.02 0.11 -0.04; I(l) 2.90 -2.88 2.14; I(l) -2.84 2.60 2.23; I(l) 3.77 1.13 2.16"}}, "notes": ["On the clean face's lowest proposed path DFT found no saddle, as it only falls towards the products, so there is no top to compare.", "In RPBE the reactant lies above the free molecule at this structure, so barriers and rates from that state mean little there."], "doubts": ["The barrier to getting through the layer from the gas has no estimate here, and may be what limits this step.", "Some of these results are doubtful; see the notes after them."], "notes_on_the_results": {"doubts": ["In rev-vdW-DF2 1 of 2 starts of HI* on the clean face didn't stay as they were. The lowest of those became H* + I*, 1.99 eV below the given state, which may be short-lived."]}, "run_times": ["a search for a fragment's layers with the learned potential PET-MAD (74 atoms): 710 s on 16 vCPUs (AMD EPYC).", "anneals by molecular dynamics, and relaxations with a learned potential, and not DFT (70 atoms): 115 s on one shared H100.", "relaxations with a learned potential, and not DFT (70 atoms): 1 s on one shared H100.", "rev-vdW-DF2 relaxation of a slab in our DFT code, 4 runs (70 atoms): 47 to 115 s each on 16 vCPUs (AMD EPYC).", "rev-vdW-DF2 single point on a slab in our DFT code, with a search for lower electronic states, 3 runs (70 to 72 atoms): 24 to 915 s each on 16 vCPUs (AMD EPYC, Intel Xeon).", "a search for a fragment's poses with the learned potential PET-MAD (66 atoms): 242 s on 16 vCPUs (AMD EPYC).", "a search for a step's saddles with the learned potential PET-MAD, 2 runs (66 to 72 atoms): 1,317 to 3,160 s each on 16 vCPUs (AMD EPYC, Intel Xeon).", "a search for a fragment's poses among spectators with the learned potential PET-MAD (72 atoms): 215 s on 16 vCPUs (AMD EPYC).", "rev-vdW-DF2 search for a saddle and its ends in our DFT code, with the learned potential PET-MAD choosing the steps (72 atoms): 507 s on 16 vCPUs (AMD EPYC).", "r²SCAN+rVV10 single point on a slab in our DFT code, with a search for lower electronic states, 2 runs (70 to 72 atoms): 101 to 172 s each on 16 vCPUs (AMD EPYC, Intel Xeon).", "optB88-vdW single point on a slab in our DFT code, with a search for lower electronic states, 2 runs (70 to 72 atoms): 30 to 55 s each on 16 vCPUs (AMD EPYC, Intel Xeon).", "RPBE single point on a slab in our DFT code, with a search for lower electronic states, 2 runs (70 to 72 atoms): 32 to 83 s each on 16 vCPUs (AMD EPYC, Intel Xeon).", "rev-vdW-DF2 force constants of an adsorbate by finite differences in our DFT code (72 atoms): 207 s on 16 vCPUs (AMD EPYC)."]}